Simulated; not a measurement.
{"formula": "K4NaCe3Se8", "space_group": "R-3m", "property": "magnetic ground state among collinear orders", "method": {"name": "r²SCAN+rVV10", "program": "dft", "known_error": "On compounds of Ce, Yb and the actinides in our tests, it told rightly whether a magnet has a net moment or is an antiferromagnet in 29 of 41, and gave moments to 30 of 43 that have no magnetic order. Its competing phases and elements may have used any of our builds. Put on one zero, their energies agreed within 0.13 meV per atom in nine of ten, but about one magnetic run in fifty ended in another state."}, "notes": ["The moments are spins alone, and a site's is that within a sphere whose radius is about 0.4 of its atom's shortest bond.", "The polarisation is averaged over about 0.1 eV.", "r²SCAN leaves the 4f electron of trivalent Ce at the Fermi level, which can make an insulator a metal. A partly filled 4f shell has several states in r²SCAN, and a calculation can end in one that is up to 0.1 eV per atom above the lowest.", "r²SCAN+rVV10 can give a metal moments that are too large, or that the real one lacks, and can choose the wrong order.", "The moment on Ce is the spin alone, without the orbital moment, which opposes the spin and is usually larger."], "caution": "Some of these results are doubtful; see the notes after them.", "structure": {"cell": {"a": 8.594, "c": 22.448}, "sites": [["K", "3a", 0, 0, 0], ["K", "9e", 0.5, 0, 0], ["Na", "3b", 0, 0, 0.5], ["Ce", "9d", 0.5, 0, 0.5], ["Se", "6c", 0, 0, 0.2375], ["Se", "18h", 0.1594, 0.8406, 0.0977]], "relaxed_in": "r²SCAN+rVV10", "starting_structure": "a calculated one from the Alexandria database"}, "values": {"magnetic_order": "ferromagnetic", "kind_of_order_is_decided_in_this_method": false, "net_moment_μB_per_formula_unit": 1.0, "magnetisation_T": 0.024, "site_moments_μB": {"Ce": 0.42}, "spin_polarisation_at_fermi_level_percent": 100, "whole_band_gap_of_the_insulating_spin_eV": 1.55, "list_of_orders": [{"order": "spins opposed in none of the Ce–Ce pairs at 4.30 Å and all at 7.88 Å", "energy_meV_per_magnetic_atom": 0.0}, {"order": "parallel spins", "energy_meV_per_magnetic_atom": 0}, {"order": "spins opposed in 2/3 of the Ce–Ce pairs at 4.30 Å and 1/3 at 7.88 Å", "energy_meV_per_magnetic_atom": 1.1}, {"order": "spins opposed in 2/3 of the Ce–Ce pairs at 4.30 Å and 2/3 at 7.88 Å", "energy_meV_per_magnetic_atom": 1.3}]}, "ground_state": {"method": "r²SCAN+rVV10", "program": "dft", "energy_above_hull_meV_per_atom": 16}, "notes_on_the_results": {"notes": ["By their coarse meshes of k-points, the list's energies can be several meV off.", "The magnetic order is undecided, since the lowest states are too close to rank with confidence. One of them has opposed spins and no net moment, and the values are for another.", "This is the lowest state found from five collinear starts. The list's distances and energies, per Ce, are from rougher runs with fewer k-points, on the structure relaxed from parallel spins. With the full k-points, and relaxed only where that promised a gain, the best other state lies within 0.1 meV per Ce of it. The list leaves out the state without moments, which lies at +92.", "The ground state's Fermi level lies less than 0.1 eV above a gap of about 0.7 eV, with 1 electron between them for every 16 atoms, and less than 0.1 eV below a gap of about 0.4 eV, with 2 holes between them for every 16 atoms. It is a half-metal, with its gap in the minority spin."]}}